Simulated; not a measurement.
{"formula": "AgSe2", "space_group": "C2/m", "property": "orbital make-up of the electronic states", "method": {"name": "r²SCAN+rVV10, with Löwdin's projections of the states", "program": "our DFT code", "known_error": "In our tests on 61 crystals, our DFT code and VASP agreed within 0.05 eV on a centre and 1 point on a share nine times in ten, but another choice of orbitals often changes a share by 10 to 60% of itself, and typically moves a centre by 0.1 eV, or by 0.3 for an early metal's d and 0.7 for a metal's p."}, "notes": ["Our DFT code projects the states on free atoms' orbitals, made orthogonal by Löwdin's method, and our own script averages over energy, so counts and shares are approximate.", "A shell's centre is the mean energy of the middle 80% of its filled states, over all its element's atoms, and its marks are the means around their 10% and 90% points. Its count includes its share of the bonds, so a formally empty shell has one too.", "Energies are from the Fermi level, and states are counted down to −12 eV, or −17 for Se 4p. A shell may have gaps between its marks, so its centre is a mean and needn't be a level. Weight in a distant band can pull a mark far out, and the centre too.", "Densities of states are of both spins, and are converged to about 5%, except beside narrow peaks and in dips. Those at the Fermi level are averaged over about 0.1 eV, so beside a steep edge they take in its tail.", "The rest of the states lies in shells that aren't named, such as most elements' outer s, or in no orbital, as between the atoms. Most metals' empty p shells aren't projected on, so their neighbours' counts and shares take in part of that weight.", "These states are calculated without spin–orbit coupling, which would split Se 4p.", "The remaining notes are on the crystal's structure and ground state.", "r²SCAN+rVV10 puts Cu's and Ag's filled d levels too high, so such a compound's gap is typically 0.6 to 1.1 eV too narrow, and can close."], "caution": "The crystal's structure or ground state is in some doubt; see the notes after the results.", "structure": {"cell": {"a": 13.389, "b": 3.893, "c": 5.644, "beta": 109.1}, "sites": [["Ag", "4i", 0.0351, 0, 0.2762], ["Se", "4i", 0.3361, 0, 0.7662], ["Se", "4i", 0.3911, 0, 0.1995]], "relaxed_in": "r²SCAN+rVV10", "starting_structure": "a calculated one from the Alexandria database"}, "values": {"filled_shells": {"Ag 4d": {"electrons_per_atom": 9.7, "centre_eV": -4.48, "lower_mark_eV": -5.5, "upper_mark_eV": -3.0}, "Se 4p": {"electrons_per_atom": 4.3, "centre_eV": -3.41, "lower_mark_eV": -6.5, "upper_mark_eV": -0.9}}, "states_at_the_fermi_level_per_eV_per_atom": 0.17, "mean_states_per_eV_per_atom_in_ranges_from_the_fermi_level": {"−1.5 to 0 eV": 0.51, "−0.3 to 0 eV": 0.19, "0 to 0.3 eV": 0.15, "0 to 1.5 eV": 0.27}, "shares_at_the_fermi_level_percent": {"Se 4p": 87, "Ag 4d": 8, "the rest": 5}, "states_at_the_fermi_level_per_eV_per_atom_of_its_element": {"Ag 4d": 0.041, "Se 4p": 0.22}}, "ground_state": {"method": "r²SCAN+rVV10", "program": "our DFT code", "energy_above_hull_meV_per_atom": 38, "magnetic_order": "none"}, "notes_on_the_results": {"notes": ["Within 1.5 eV of the Fermi level the density of states, per eV and atom and averaged over about 0.1 eV, is highest (0.98) at −1.05 eV. Within 1.5 eV of the Fermi level it is lowest (0.15) at +0.15 eV.", "The remaining notes are on the crystal's structure and ground state.", "The crystal lies 38 meV per atom above another structure of this formula, one built by analogy with a form of CuSe₂, in space group Pa-3."]}, "run_times": {"this_property": ["Our DFT code, r²SCAN+rVV10 single point with density of states (6 atoms, 700 k-points, 4,212-point k-mesh for the density of states): 61 s on 16 vCPUs (Intel Xeon)."]}}